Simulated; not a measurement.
{"formula": "ZrNBr", "space_group": "R-3m", "property": "refractive index and optical absorption", "method": {"name": "r²SCAN+rVV10 by independent particles, moved to HSE06's gap, without excitons, local fields, phonons or spin–orbit coupling", "program": "dft", "known_error": "In our tests on 54 crystals with direct gaps over 1.2 eV, it missed the refractive index measured below the gap by 3% on average, while Abbe numbers were about a quarter too high, and absorption near the edge was often only half the measured."}, "notes": ["Local fields would lower the index and the absorption most for light polarised perpendicular to its layers. In our tests on four layered semiconductors, that index less the one within the layers was 0.2 to 0.6 too high, so a large birefringence may be half the real one, and a small one many times too small or of the wrong sign.", "The onsets share the error of HSE06's gap. In our tests on 150 semiconductors to which it gave 1 to 4 eV, HSE06 missed the measured gap by 0.3 eV on average, and was up to about 1 eV too narrow in ionic ones.", "Coordinates of k are in the reciprocal axes of the conventional cell.", "The remaining notes are on the crystal's structure and ground state.", "The gap in r²SCAN+rVV10 is typically 20 to 30% too narrow, by our tests."], "caution": "Some of these results are doubtful; see the notes after them.", "structure": {"cell": {"a": 3.641, "c": 29.342}, "sites": [["Zr", "6c", 0, 0, 0.1224], ["N", "6c", 0, 0, 0.1961], ["Br", "6c", 0, 0, 0.3884]], "relaxed_in": "r²SCAN+rVV10", "starting_structure": "a calculated one from the Materials Project"}, "values": {"refractive_index_at_long_wavelengths": 2.39, "electronic_permittivity": 5.73, "refractive_index_at_589_nm": 2.49, "refractive_index_at_589_nm_by_polarisation": {"across c": 2.52, "along c": 2.44}, "birefringence_at_long_wavelengths": 0.056, "birefringence_at_589_nm": 0.078, "abbe_number": null, "onset_of_direct_absorption_at_1_per_μm_eV": 3.58, "onset_above_band_gap_eV": 1.21, "onset_of_direct_absorption_at_10_per_μm_eV": 3.87, "direct_absorption_at_589_nm_per_μm": 0, "efficiency_of_an_ideal_solar_cell_0.5_μm_thick_by_direct_absorption_percent": 1.0}, "ground_state": {"method": "r²SCAN+rVV10", "program": "dft", "energy_above_hull_meV_per_atom": 0, "magnetic_order": "none"}, "notes_on_the_results": {"notes": ["Every transition is moved up by 0.72 eV, which makes the least direct gap 3.06 eV, as in HSE06. The band gap in HSE06 is 2.36 eV, and without phonons nothing is absorbed between the two.", "The transition across r²SCAN+rVV10's least direct gap, at a point near k = (0.33, 0.33, 0.5), is weak: its Kane energy 2|p|²/m is 0.02 eV, as a mean over polarisations (0.00 across c and 0.07 along c). The first transition at that point whose mean Kane energy is 1 eV or more lies 1.89 eV higher.", "Direct absorption that is under 1 per μm, but can still matter in a thick piece, begins at the least direct gap of 3.06 eV.", "Some polarisation reaches 1 per μm at 3.58 eV, and at 3.80 eV all of them do, a spread of 0.22 eV. By axis, it is first reached at 3.58 eV across c and 3.80 eV along c.", "Up to 10 eV, the mean ε₂, smoothed, has peaks of 7.2 at 5.6 eV, 8.2 at 6.6 eV, 8.9 at 7.7 eV and 8.2 at 8.9 eV.", "The mean index rises by 0.0801 from 656 to 486 nm, for an Abbe number of 18.7, which doesn't count, since with phonons the crystal would absorb some of that light across its indirect gap.", "Sunlight (AM1.5G) offers 8.0 mA/cm² above the band gap of 2.36 eV, of which a film 500 nm thick on a mirror, with no reflection at its front, absorbs 0.5 by direct transitions. With only the radiative loss of a perfect absorber with that gap, a film's efficiency would be 1.0%. With so indirect a gap a real film also absorbs with a phonon's help, as silicon does, and could be far more efficient."]}, "run_times": {"this_property": ["HSE06 single point with band energies (6 atoms, 100 k-points, bands at 2 k-points): 12 s on 16 vCPUs (AMD EPYC).", "r²SCAN+rVV10 single point with independent-particle optics, 2 runs (6 atoms, 169 k-points): 9 s (1 k-point for the optics, 21 empty bands) and 60 s (33 empty bands) on 4 vCPUs (AMD EPYC).", "Together these used 7.8 vCPU-minutes."]}}